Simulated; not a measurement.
{"formula": "Ti2RuPd", "space_group": "P4/mmm", "property": "orbital make-up of the electronic states", "method": {"name": "r²SCAN, with Löwdin's projections of the states", "program": "our DFT code", "known_error": "In our tests on 61 crystals, our DFT code and VASP agreed within 0.05 eV on a centre and 1 point on a share nine times in ten, but another choice of orbitals often changes a share by 10 to 60% of itself, and typically moves a centre by 0.1 eV, or by 0.3 for an early metal's d and 0.7 for a metal's p."}, "notes": ["Our DFT code projects the states on free atoms' orbitals, made orthogonal by Löwdin's method, and our own script averages over energy, so counts and shares are approximate.", "A shell's centre is the mean energy of the middle 80% of its filled states, over all its element's atoms, and its marks are the means around their 10% and 90% points. Its count includes its share of the bonds, so a formally empty shell has one too.", "Energies are from the Fermi level, and states are counted down to −12 eV, or −17 for Ti 3d. A shell may have gaps between its marks, so its centre is a mean and needn't be a level. Weight in a distant band can pull a mark far out, and the centre too.", "Densities of states are of both spins, and are converged to about 5%, except beside narrow peaks and in dips. Those at the Fermi level are averaged over about 0.1 eV, so beside a steep edge they take in its tail.", "The rest of the states lies in shells that aren't named, such as most elements' outer s, or in no orbital, as between the atoms. Most metals' empty p shells aren't projected on, so their neighbours' counts and shares take in part of that weight."], "structure": {"cell": {"a": 4.382, "c": 3.121}, "sites": [["Ti", "2e", 0, 0.5, 0.5], ["Ru", "1a", 0, 0, 0], ["Pd", "1c", 0.5, 0.5, 0]], "relaxed_in": "r²SCAN", "starting_structure": "a calculated one from the Alexandria database"}, "values": {"filled_shells": {"Ti 3d": {"electrons_per_atom": 2.8, "centre_eV": -2.54, "lower_mark_eV": -4.9, "upper_mark_eV": -0.3}, "Ru 4d": {"electrons_per_atom": 7.4, "centre_eV": -3.0, "lower_mark_eV": -4.7, "upper_mark_eV": -1.8}, "Pd 4d": {"electrons_per_atom": 9.2, "centre_eV": -4.36, "lower_mark_eV": -5.3, "upper_mark_eV": -2.4}}, "states_at_the_fermi_level_per_eV_per_atom": 0.94, "mean_states_per_eV_per_atom_in_ranges_from_the_fermi_level": {"−1.5 to 0 eV": 0.51, "−0.3 to 0 eV": 0.84, "0 to 0.3 eV": 1.19, "0 to 1.5 eV": 1.66}, "shares_at_the_fermi_level_percent": {"Ti 3d": 66, "Pd 4d": 13, "Ru 4d": 9, "the rest": 12}, "states_at_the_fermi_level_per_eV_per_atom_of_its_element": {"Ti 3d": 1.24, "Ru 4d": 0.33, "Pd 4d": 0.5}}, "ground_state": {"method": "r²SCAN", "program": "our DFT code", "energy_above_hull_meV_per_atom": 92, "magnetic_order": "none"}, "notes_on_the_results": {"notes": ["Within 1.5 eV of the Fermi level the density of states, per eV and atom and averaged over about 0.1 eV, is highest (2.26) at +1.35 eV. Within 1.5 eV of the Fermi level it is lowest (0.30) at −1.05 eV."]}, "run_times": {"this_property": ["Our DFT code, r²SCAN single point with density of states (4 atoms, 704 k-points, 4,725-point k-mesh for the density of states): 23 s on 4 vCPUs (Intel Xeon)."]}}